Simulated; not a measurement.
{"formula": "CsKSnF4", "space_group": "I4mm", "property": "orbital make-up of the electronic states", "method": {"name": "r²SCAN+rVV10, with Löwdin's projections of the states", "program": "our DFT code", "known_error": "In our tests on 61 crystals, our DFT code and VASP agreed within 0.05 eV on a centre and 1 point on a share nine times in ten, but another choice of orbitals often changes a share by 10 to 60% of itself, and typically moves a centre by 0.1 eV, or by 0.3 for an early metal's d and 0.7 for a metal's p."}, "notes": ["Our DFT code projects the states on free atoms' orbitals, made orthogonal by Löwdin's method, and our own script averages over energy, so counts and shares are approximate.", "A shell's centre is the mean energy of the middle 80% of its filled states, over all its element's atoms, and its marks are the means around their 10% and 90% points. Its count includes its share of the bonds, so a formally empty shell has one too.", "What a shell has below the lowest energy that is counted, as in the 2s bands of N, O and F, is left out, so its count can be short.", "Energies are from the valence-band top, and states are counted down to −12 eV, or −17 for Cs 5p, K 3p and Sn 5s. A shell may have gaps between its marks, so its centre is a mean and needn't be a level. Weight in a distant band can pull a mark far out, and the centre too.", "The shares of the highest filled and the lowest empty state are means over any states that are degenerate with them. Those within 0.3 eV can differ, since a flatter band nearby can outweigh that state.", "The rest of the states lies in shells that aren't named, such as most elements' outer s, or in no orbital, as between the atoms. Most metals' empty p shells aren't projected on, so their neighbours' counts and shares take in part of that weight.", "The empty d shell of Cs isn't projected on, so the other atoms' shares take in part of that weight.", "These states are calculated without spin–orbit coupling, which would split Cs 5p and Sn 5p.", "The remaining notes are on the crystal's structure and ground state.", "The gap of a halide in r²SCAN+rVV10 is typically 25 to 35% too narrow, by our tests."], "structure": {"cell": {"a": 4.27, "c": 16.836}, "sites": [["Cs", "2a", 0, 0, 0], ["K", "2a", 0, 0, 0.3262], ["Sn", "2a", 0, 0, 0.6937], ["F", "2a", 0, 0, 0.4733], ["F", "2a", 0, 0, 0.8182], ["F", "4b", 0, 0.5, 0.2282]], "relaxed_in": "r²SCAN+rVV10", "starting_structure": "a calculated one from the Alexandria database"}, "values": {"filled_shells": {"Cs 5p": {"electrons_per_atom": 5.9, "centre_eV": -7.2, "lower_mark_eV": -7.5, "upper_mark_eV": -6.8}, "K 3p": {"electrons_per_atom": 6.0, "centre_eV": -11.99, "lower_mark_eV": -12.1, "upper_mark_eV": -11.9}, "Sn 5s": {"electrons_per_atom": 1.6, "centre_eV": -3.41, "lower_mark_eV": -8.0, "upper_mark_eV": -0.3}, "Sn 5p": {"electrons_per_atom": 1.0, "centre_eV": -3.45, "lower_mark_eV": -6.4, "upper_mark_eV": -0.3}, "F 2p": {"electrons_per_atom": 5.7, "centre_eV": -3.55, "lower_mark_eV": -5.8, "upper_mark_eV": -1.7}}, "shares_within_0.3_eV_of_the_valence_band_top_percent": {"Sn 5s": 44, "F 2p": 30, "Sn 5p": 24, "the rest": 2}, "shares_within_0.3_eV_of_the_conduction_band_bottom_percent": {"Sn 5p": 56, "F 2p": 8, "Sn 5s": 1, "the rest": 35}, "shares_of_the_highest_filled_state_percent": {"Sn 5s": 45, "Sn 5p": 27, "F 2p": 27, "the rest": 1}, "shares_of_the_lowest_empty_state_percent": {"Sn 5p": 55, "F 2p": 10, "the rest": 35}}, "ground_state": {"method": "r²SCAN+rVV10", "program": "our DFT code", "energy_above_hull_meV_per_atom": 75, "magnetic_order": "none"}, "notes_on_the_results": {"notes": ["The highest energy at which Cs 5p holds most of the states is −6.77 eV, with no empty range between that and the next filled states. The highest energy at which K 3p holds most of the states is −11.87 eV, and the next band begins 3.35 eV above that."]}, "run_times": {"this_property": ["Our DFT code, r²SCAN+rVV10 single point with density of states (7 atoms, 6×6×6 k-mesh, 14×14×14 k-mesh for the density of states): 23 s on 16 vCPUs (Intel Xeon)."]}}